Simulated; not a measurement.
{"formula": "YAm3N4", "space_group": "Cmmm", "property": "magnetic ground state among collinear orders", "method": {"name": "r²SCAN", "program": "dft", "known_error": "On compounds of Ce, Yb and the actinides in our tests, it told rightly whether a magnet has a net moment or is an antiferromagnet in 29 of 41, and gave moments to 30 of 43 that have no magnetic order."}, "notes": ["The moments are spins alone, and a site's is that within a sphere whose radius is about 0.4 of its atom's shortest bond.", "A label such as Am1 counts that element's sites, in the structure's order.", "The values with spin–orbit coupling rest on a further run, with no atom moved and the spins started along c. All the others leave it out.", "The polarisation is averaged over about 0.1 eV.", "Nearly all the compounds of Am from which the hull is built are copies of like elements' compounds, so a missing competing phase is likelier than usual.", "A partly filled 5f shell has several states in r²SCAN, and a calculation can end in one that is up to 0.1 eV per atom above the lowest, with another gap and another ranking of the magnetic orders. In our tests, r²SCAN's volumes for metals with moments on americium ran from 4 to 15% too large. In our tests against measurement, r²SCAN bound trivalent americium too weakly, by about 0.8 eV for each Am atom, and tetravalent by 0.4. So it can make americium divalent where it really isn't.", "The moments on americium are the spins alone, without the orbital moment. In trivalent americium, the usual kind, the orbital moment cancels the spin, so americium may really have no moment.", "The fillings of the 5f orbitals in these states weren't compared, so some of the difference between them may not be a coupling of the spins.", "r²SCAN can give a metal moments that are too large, or that the real one lacks, and can choose the wrong order."], "caution": "Some of these results are doubtful; see the notes after them.", "structure": {"cell": {"a": 7.034, "b": 9.94, "c": 3.516}, "sites": [["Y", "2a", 0, 0, 0], ["Am", "2b", 0.5, 0, 0], ["Am", "4f", 0.25, 0.25, 0.5], ["N", "4h", 0.2482, 0, 0.5], ["N", "4i", 0, 0.2489, 0]], "relaxed_in": "r²SCAN", "starting_structure": "a guess, made by putting other elements into another crystal's structure, with its cell estimated from like compounds, by learned potentials and a fit to DFT's volumes"}, "values": {"magnetic_order": "ferromagnetic", "kind_of_order_is_decided_in_this_method": true, "net_moment_μB_per_formula_unit": 18.0, "magnetisation_T": 1.71, "site_moments_μB": {"Y": 0.06, "Am1": 5.58, "Am2": 5.55, "N1": -0.26, "N2": -0.31}, "spin_polarisation_at_fermi_level_percent": 100, "whole_band_gap_of_the_insulating_spin_eV": 1.37, "with_spin_orbit": {"sizes_of_spin_moments_μB": {"Am": 5.33, "N": 0.25}, "net_spin_moment_μB_per_formula_unit": 17.47}, "without_it_on_the_same_k_points": {"sizes_of_spin_moments_μB": {"Am": 5.56, "N": 0.29}, "net_spin_moment_μB_per_formula_unit": 18.0}, "list_of_orders": [{"order": "parallel spins", "energy_meV_per_magnetic_atom": 0}, {"order": "spins opposed in 1/4 of the Am1–Am2 pairs at 3.52 Å, none of the Am1–Am1 pairs at 3.52 Å and half of the Am2–Am2 pairs at 4.97 Å", "energy_meV_per_magnetic_atom": 117}, {"order": "spins opposed in half of the Am1–Am2 pairs at 3.52 Å, none of the Am1–Am1 pairs at 3.52 Å and 1/3 of the Am2–Am2 pairs at 4.97 Å", "energy_meV_per_magnetic_atom": 122}, {"order": "spins opposed in half of the Am1–Am2 pairs at 3.52 Å, none of the Am1–Am1 pairs at 3.52 Å and all of the Am2–Am2 pairs at 4.97 Å", "energy_meV_per_magnetic_atom": 196}]}, "ground_state": {"method": "r²SCAN", "program": "dft", "energy_above_hull_meV_per_atom": 15}, "notes_on_the_results": {"notes": ["By their coarse meshes of k-points, the list's energies can be several meV off.", "The pairs that N bridges at over 140° are Am–N–Am at 4.97 Å (179°).", "This is the lowest state found from ten collinear starts. The list's distances and energies, per Am, are from rougher runs with fewer k-points, on the structure relaxed from parallel spins. With the two compared states relaxed and with the full k-points, the best other state lies 105 meV per Am higher. The list leaves out further states, from +182 up.", "It is a half-metal, with its gap in the minority spin. DFT can miss strong correlation in the 5f bands of americium, so the real states at the Fermi level may be quite different.", "Spin–orbit coupling takes the ground state's density of states at the Fermi level from 0.66 to 0.90 per eV per atom. So large a change may come from a sharp peak, and is then unreliable."]}}